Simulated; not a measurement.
{"formula": "BaFeSi4O10", "space_group": "P2_12_12", "property": "surface energy and band edges", "of": {"face": "(0 2 1)", "termination": "O (out of SiO), with O at 0.47 Å, O at 0.87 Å, Si (out of SiO) at 1.11 Å and 2 O at 1.25 Å beneath it as cut"}, "method": {"name": "r²SCAN+U (U = 2.5 eV on Fe) on a slab", "program": "dft"}, "notes": ["The cut isn't flat, but goes round some atoms.", "The cut breaks 7.6 Ba–O (2.74 to 3.26 Å), 3.0 Fe–O (1.95 to 2.05 Å) and 3.0 Si–O (1.64 Å) bonds per nm², for the two new faces together.", "The slab is bare and stoichiometric. A learned potential (PET-OMat) chose its cut and starting positions, from which r²SCAN+U relaxed it, with its middle held.", "The remaining notes are on the crystal's structure and ground state.", "In our tests on oxides, the gap in r²SCAN with a U missed measured ones by 0.5 eV on average, and was about as often too wide as too narrow.", "r²SCAN+U can choose the wrong magnetic order, or give one to a crystal that really has none."], "caution": "Some of these results are doubtful; see the notes after them.", "values": {"surface_energy_J_per_m2": null, "ionisation_energy_eV": null, "electron_affinity_eV": null}, "structure": {"cell": {"a": 7.416, "b": 7.564, "c": 8.084}, "sites": [["Ba", "2a", 0, 0, 0.0236], ["Fe", "2b", 0, 0.5, 0.81], ["Si", "4c", 0.1846, 0.2798, 0.3279], ["Si", "4c", 0.2426, 0.6844, 0.2948], ["O", "4c", 0.0274, 0.7194, 0.2731], ["O", "4c", 0.1499, 0.2762, 0.8528], ["O", "4c", 0.1923, 0.2552, 0.5263], ["O", "4c", 0.2259, 0.6266, 0.7769], ["O", "4c", 0.2251, 0.9705, 0.7194]], "relaxed_in": "r²SCAN+U (U = 2.5 eV on Fe)", "starting_structure": "a calculated one from the Materials Project", "slab": {"atoms": 128, "thickness_A": 13.7, "surface_cell": {"a": 7.42, "b": 17.85, "gamma": 90.0}}}, "ground_state": {"method": "r²SCAN+U", "program": "dft", "energy_above_hull_meV_per_atom": 0, "magnetic_order": "ferromagnetic", "kind_of_order_is_decided_in_this_method": false}, "notes_on_the_results": {"notes": ["More than 3.5 Å below the face, neighbouring atoms move 0.8 Å against each other as the slab relaxes, so it may no longer be a piece of this crystal. So its figures are unreliable, and none is given as a value.", "In the slab, the orbitals that have a U started from the crystal's own filling. The free atoms were slightly shaken. Some or all of the outer Fe ions ended in another filling than the crystal's. The outer ions' other fillings weren't searched, and one may lie lower.", "The remaining notes are on the crystal's structure and ground state.", "The magnetic order is undecided, since the lowest states are too close to rank with confidence.", "The gap depends on the order: in r²SCAN+U and on the same k-points, another state, with opposed spins and no net moment, has a gap that is 0.10 eV wider."], "on_the_method": {"known_error": "None applies, since it gives no value."}}, "run_times": {"this_property": ["The learned potential PET-OMat, first guess at the structure, which DFT may not use (32 atoms): 19 s on 4 vCPUs (AMD EPYC).", "The learned potential PET-OMat, screening and relaxations of candidate slabs, 6 runs: from 9 s (at most 96 atoms) to 9.1 min (at most 200 atoms, 4 faces) on 16 vCPUs, summing to 29 min.", "r²SCAN+U relaxation in a fixed cell, 10 runs (spin-polarised): from 37 s (32 atoms, 3×3×3 k-mesh, 6 steps) to 37 min (192 atoms, 3 k-points, cell with vacuum, 21 steps) on 16 vCPUs (AMD EPYC), summing to 67 min.", "r²SCAN+U single point (32 atoms, 3×3×3 k-mesh, spin-polarised): 48 s on 4 vCPUs (AMD EPYC).", "r²SCAN+U single point, 11 runs (spin-polarised): from 17 s (32 atoms, 48 k-points) to 7.8 min (192 atoms, 6 k-points, cell with vacuum) on 16 vCPUs (AMD EPYC), summing to 20 min.", "r²SCAN+U single point with band energies, 4 runs (spin-polarised): from 15 s (32 atoms, 3×3×3 k-mesh, bands at 1 k-point) to 17 min (192 atoms, 6 k-points, bands at 17 k-points, cell with vacuum) on 16 vCPUs (AMD EPYC), summing to 24 min.", "HSE06 single point with band energies (32 atoms, 3×3×3 k-mesh, bands at 3 k-points, spin-polarised): 84 s on 16 vCPUs (AMD EPYC).", "HSE06 single point, 2 runs (64 atoms, 4 k-points, spin-polarised, cell with vacuum): 47 to 54 min each on 16 vCPUs (AMD EPYC).", "Together these used 65 vCPU-hours.", "These runs were for 4 cuts of its faces together."]}}